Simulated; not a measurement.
{"formula": "CaPd2Ag", "space_group": "P4/mmm", "property": "electric field gradients and quadrupole couplings", "method": {"name": "r²SCAN", "program": "our DFT code", "known_error": "In our tests on 74 crystals, 83 quadrupole couplings of various elements lay typically 10% from the measured ones, and within 25% four times in five, though small ones can be far off."}, "notes": ["The gradients are for atoms at rest. Vzz is the tensor's principal value of largest size. A coupling is the size of eQVzz/h, for the isotope's tabulated quadrupole moment Q (Stone, IAEA, INDC(NDS)-0833, 2021).", "The gradient at Pd is what is left of large parts that cancel. In our repeats of gradients over 0.3 × 10²¹ V/m² that passed our other checks, our DFT code's and VASP's sizes differed by over a quarter at 3 of 36 sites of Pd and 12 of 55 of Pt."], "caution": "Some of these results are doubtful; see the notes after them.", "structure": {"cell": {"a": 4.254, "c": 3.92}, "sites": [["Ca", "1a", 0, 0, 0], ["Pd", "2e", 0, 0.5, 0.5], ["Ag", "1c", 0.5, 0.5, 0]], "relaxed_in": "r²SCAN", "starting_structure": "a calculated one from the Alexandria database"}, "values": {"sites": {"Ca": {"Vzz_1e21_V_per_m2": -0.34, "asymmetry": 0.0, "Vzz_axis": "along c", "isotope": "43Ca", "quadrupole_coupling_size_MHz": 0.337, "highest_NQR_line_MHz": 0.072}, "Pd": {"Vzz_1e21_V_per_m2": -9.25, "asymmetry": 0.17, "isotope": "105Pd", "quadrupole_coupling_size_MHz": 148, "highest_NQR_line_MHz": 44.0}, "Ag": {"Vzz_1e21_V_per_m2": -8.33, "asymmetry": 0.0}}}, "ground_state": {"method": "r²SCAN", "program": "our DFT code", "energy_above_hull_meV_per_atom": 38, "magnetic_order": "none"}, "notes_on_the_results": {"notes": ["At Pd and Ag, a coarser mesh of k-points may change the gradient by up to a quarter, or by 0.04 × 10²¹ V/m² where it is small."]}, "run_times": {"this_property": ["Our DFT code, r²SCAN single point with electric field gradients (4 atoms, 13,520 k-points): 17 s on 16 vCPUs (AMD EPYC).", "Our DFT code, r²SCAN single point with electric field gradients (4 atoms, 5,488 k-points): 22 s on 4 vCPUs (AMD EPYC).", "Together these used 6.0 vCPU-minutes."]}}